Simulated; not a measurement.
{"formula": "ThPtSn", "space_group": "F-43m", "property": "Seebeck coefficient against doping and temperature", "of": {"carriers": "electrons"}, "method": {"name": "Boltzmann equation at a constant relaxation time, on HSE06's bands with spin–orbit coupling, as our own script fitted them to its levels and r²SCAN's", "program": "The DFT code and BoltzTraP2 26.3.1", "known_error": "In our tests on 16 doped crystals with gaps under 1 eV in r²SCAN, it missed 66 measured coefficients by 20 μV/K in the median, and nine in ten by under 70."}, "notes": ["BoltzTraP2 interpolated the bands from 226 k-points that symmetry leaves distinct, and misses further points near the edges by about 1 meV.", "In an intermetallic compound of a transition metal, HSE06 can make the gap far too wide.", "Each mass is that of one parabolic band with as many electrons and the same conductivity or Seebeck coefficient. Those are of the electrons alone, and count the undoped crystal's own among them.", "While one sign of carrier conducts, the coefficient depends on how the relaxation time changes with energy, and not on its length. The second set of values has scattering in proportion to the density of states, which in doped crystals missed measurements by more, nearly always falling short, and sometimes had the wrong sign.", "Doping only moves the Fermi level in the static crystal's bands, which is crude at 10²¹ per cm³. Phonon drag and polarons are left out, and whether the crystal can be so doped or so heated isn't calculated.", "The remaining notes are on the crystal's structure and ground state.", "In an intermetallic compound, boride, carbide or silicide of a transition metal, the gap in r²SCAN can be too wide as well as too narrow.", "With spin–orbit coupling a gap in r²SCAN is usually too narrow, so it needn't be nearer the real one than the gap without."], "caution": "Some of these results are doubtful; see the notes after them.", "values": {"net_doping_per_cm3": [1e+18, 1e+19, 1e+20, 1e+21], "seebeck_coefficient_microvolt_per_K": {"300 K": [-565, -368, -184, -55], "600 K": [-661, -463, -270, -104], "900 K": [-402, -512, -323, -145]}, "seebeck_coefficient_with_scattering_by_density_of_states_microvolt_per_K": {"300 K": [-500, -304, -127, -39], "600 K": [-604, -407, -218, -75], "900 K": [-330, -458, -272, -103]}, "conductivity_over_relaxation_time_1e18_per_ohm_m_s": {"300 K": [0.067, 0.67, 6.3, 48], "600 K": [0.056, 0.56, 5.5, 47], "900 K": [0.084, 0.51, 5.0, 45]}, "undoped_seebeck_coefficient_microvolt_per_K": {"600 K": -13, "900 K": -15}, "undoped_seebeck_coefficient_with_scattering_by_density_of_states_microvolt_per_K": {"600 K": 162, "900 K": 38}, "undoped_conductivity_over_relaxation_time_1e18_per_ohm_m_s": {"600 K": 0.0016, "900 K": 0.066}, "undoped_carriers_of_each_sign_per_cm3": {"600 K": 1.4e+16, "900 K": 6.6e+17}, "fermi_level_above_the_conduction_band_bottom_eV": {"300 K": [-0.11, -0.04, 0.03, 0.17], "600 K": [-0.27, -0.15, -0.03, 0.16], "900 K": [-0.44, -0.28, -0.1, 0.14]}, "conductivity_mass_in_electron_masses": {"300 K": [0.42, 0.42, 0.45, 0.59], "600 K": [0.5, 0.5, 0.52, 0.6], "900 K": [0.55, 0.56, 0.56, 0.62]}, "seebeck_mass_in_electron_masses": {"300 K": [1.7, 1.7, 1.8, 1.9], "600 K": [1.8, 1.8, 1.9, 1.9], "900 K": [1.9, 1.9, 1.9, 1.9]}, "highest_power_factor_over_relaxation_time_1e10_W_per_m_K2_s": {"300 K": 22, "600 K": 55, "900 K": 96}, "doping_at_that_power_factor_per_cm3": {"300 K": 2e+20, "600 K": 5e+20, "900 K": 1e+21}, "seebeck_coefficient_at_that_power_factor_microvolt_per_K": {"300 K": -142, "600 K": -150, "900 K": -145}, "gap_of_these_bands_eV": 0.95}, "structure": {"cell": {"a": 6.797}, "sites": [["Th", "4a", 0, 0, 0], ["Pt", "4c", 0.25, 0.25, 0.25], ["Sn", "4b", 0.5, 0.5, 0.5]], "relaxed_in": "r²SCAN", "starting_structure": "a calculated one from the Materials Project"}, "ground_state": {"method": "r²SCAN", "program": "dft", "energy_above_hull_meV_per_atom": 0, "magnetic_order": "none"}, "notes_on_the_results": {"notes": ["The bands are r²SCAN's, corrected by a fit to HSE06's own levels at 53 k-points. Near the edges the fit misses a point that is left out of it by about 6 meV, on average.", "The bands have a gap of 0.95 eV, against a gap of 0.74 eV in r²SCAN with spin–orbit coupling. HSE06 places f bands only roughly, so these results would be unreliable if the narrow f bands of Th lay near a band edge, which this calculation doesn't tell.", "Within 0.3 eV of their bottom, the conduction bands have minima at a point near k = (0.67, 0, 0) (6 valleys). Here k is in the reciprocal axes of the conventional cell. Valleys with a barrier of under 15 meV between them count as one.", "The undoped crystal's own electrons and holes change the coefficient by 10 μV/K or more up to 10¹⁸ per cm³ at 900 K, and the second set's often at heavier doping and lower temperature too. Those values hang on the gap, and on giving electrons and holes the same relaxation time.", "The undoped values hang on the gap, and the coefficient above all on the assumption that electrons and holes have the same relaxation time. At 600 and 900 K the two sets disagree even in its sign, so the bands alone don't settle it. At 600 K they hold only for a perfect crystal, since a real one's defects can outnumber so few carriers. At 300 K the gap is too wide for the sums to give them.", "The highest power factor is sought among the dopings of 10¹⁷ to 10²¹ per cm³ that give the coefficient the carriers' own sign, and leave the Fermi level within 0.5 eV of the gap. At 900 K it is still rising at one of those limits."]}, "run_times": {"this_property": ["r²SCAN+SOC single point with band energies, 7 runs (3 atoms, 6×6×6 k-mesh): from 8 s (bands at 10 k-points) to 30 s (bands at 120 k-points) on 4 vCPUs (AMD EPYC), summing to 1.7 min.", "Gaussian-process model of a hybrid's correction to the bands, 3 runs: 2 to 3 s each on 4 vCPUs, summing to 7 s.", "HSE06+SOC single point with band energies, 2 runs (3 atoms, 5×5×5 k-mesh, light settings): 46 s (bands at 24 k-points) and 49 s (bands at 19 k-points) on 16 vCPUs (AMD EPYC).", "BoltzTraP2, band interpolation and Boltzmann transport (3 atoms, 14 bands, 226 irreducible k-points): 19 s on 4 vCPUs (AMD EPYC).", "BoltzTraP2, band interpolation and search for valleys (3 atoms, 14 bands, 226 irreducible k-points): 18 s on 4 vCPUs (AMD EPYC).", "Together these used 35 vCPU-minutes."]}}